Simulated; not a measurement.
{"step": "Rh(acac)(CO)2* → Rh(CO)2* + acac*", "abbreviations": {"acac": "acetylacetonate, C5H7O2"}, "face": "Rh(211)", "about": "Part of a network of reactions for the thermal atomic layer deposition of Rh on itself. The slab was cut from the crystal at rev-vdW-DF2's lattice (a = 3.811 Å), and is 8.4 Å thick, with its lowest 50% of atoms held. It has (111) terraces three atoms wide, between (100) steps. In rev-vdW-DF2's tests of this slab with Cl, CO and an adatom, a finer k-mesh than the energies' moved an energy of adsorption by up to 0.02 eV (1.3%), a wider cell (where the site was the same) by 0.006 eV (0.4%), and more held layers by 0.03 eV (1.7%), where the percentages are of those energies' mean size. The clean slab has no moment in rev-vdW-DF2, but r²SCAN+rVV10 has a magnetic state that is 2 meV an atom lower, which isn't used.", "method": "Plane-wave PAW DFT in our DFT code. rev-vdW-DF2 made the structures and vibrations, from starts that learned potentials proposed, and r²SCAN+rVV10, optB88-vdW and RPBE are single points on those structures. optB88-vdW is close kin to rev-vdW-DF2, so their agreement shows little, and RPBE has no dispersion, so it binds large fragments too weakly. A star marks what is adsorbed. Each fragment is alone in its cell on a clean face, where a film that grows is crowded and rough. Energies are electronic, with no zero-point energy unless they say so. The slab is Rh120, with its lowest 60 atoms held, in a cell of 1.78 nm² by 25 Å, with a dipole correction. Its k-mesh is 2×2 shifted for structures and 2×2 shifted for energies, which are extrapolated from a Gaussian smearing of 0.2 eV. Each energy had a search for lower electronic states. rev-vdW-DF2's also tested for a magnet, and the other methods have spin only where it found one. Wavenumbers are with the slab held still, so by the reduced mass the stretch of a bond to one of its atoms is too low, by up to about half where that atom is much the lighter. Reactants and products are each at their lowest found, and apart, from runs that aren't among those timed here. For a metal complex that any cycle doses, a whole silane, H2, O2, O3 and N2O, that is only among the forms in which it lands from the gas. Free molecules and solids were relaxed in rev-vdW-DF2 too, in cells and meshes of their own, and each method has one cutoff for them and the slab. Atoms count as bonded within 1.22 times the sum of their covalent radii plus 0.1 Å, and hollows of different stacking aren't told apart.", "search": "The learned potential PET-MAD began 32 scans, and refined the lowest, which it also tried at 24 other places. Another learned potential climbed from 32 copies of the lowest tops. DFT tried 4 of the lowest paths, and a lower one may exist. Moves between sites and conformers are taken to be faster than the step. One calculator jumped between all these structures, which is the likely cause of any warning on its trajectory's energy.", "known_errors": ["Against 15 barriers of small molecules on Ru, Rh, Ir and NiAl, derived from measurements (three are those of functionals that match molecular beams, one of them RPBE), the mean absolute error was 0.41 eV (46% of the mean size) in rev-vdW-DF2, 0.50 (55%) in r²SCAN+rVV10, 0.35 (39%) in optB88-vdW and 0.16 (18%) in RPBE. On average rev-vdW-DF2 put the 7 from the gas 0.56 eV (77%) too low, the 5 splittings on the surface 0.29 eV (31%) too low and the 3 recombinations 0.28 eV (22%) too high. In rev-vdW-DF2, 29 differences between them of over 0.2 eV (0.87 on average) were 58% off, and 86% had the right sign. So rev-vdW-DF2 missed our pass mark (0.2 eV and 25%, with differences under 50% off and 85% right in sign). RPBE met it. Trends between faces are barely tested. No measured case had a halogen, a precursor or a large ligand, or was on Mo or a silicide.", "In all 26 whole reactions that were checked against tabulated enthalpies (of metal halides, carbonyls and RuO₄), all four methods put the way from the gaseous precursor to the film too far uphill, by a mean 1.6 to 1.9 eV a molecule (47% to 57% of the mean size). Their spread doesn't show this error, and how it's shared among the steps is unknown.", "A random 162 steps were searched again on PET-MAD alone, about three times as hard and from another seed. In rev-vdW-DF2 its top was over 0.1 eV lower (about 14% of a typical barrier) in 24, and that much higher in 11. Only 10 of the lower ones were converged saddles that lead to the products, and those were at most 0.5 eV lower.", "As a test of the program alone, VASP made r²SCAN+rVV10 single points on the same structures for 1099 steps of smaller fragments without spin. Its barriers differed from our DFT code's by a mean 0.004 eV (0.6% of their mean size), and by at most 0.03."], "outcome": "The top is a saddle that was converged on DFT's forces, with a negative curvature along its mode. DFT relaxations from its two sides gave the structures before and after it. Those could stop at 0.05 eV/Å, so either may be a shelf and no true minimum.", "top_above_the_reactants_eV": {"rev-vdW-DF2": 0.33, "r²SCAN+rVV10": 0.34, "optB88-vdW": 0.36, "RPBE": 0.39, "range": "0.06 eV, 17% of their mean size (0.03 eV without RPBE)"}, "top_above_the_free_molecule_eV": {"rev-vdW-DF2": -3.79, "r²SCAN+rVV10": -4.43, "optB88-vdW": -3.72, "RPBE": -1.3, "range": "3.13 eV, 95% of their mean size (0.71 eV without RPBE)", "signs": "agree"}, "reaction_energy_eV": {"rev-vdW-DF2": -0.29, "r²SCAN+rVV10": -0.34, "optB88-vdW": -0.22, "RPBE": -0.38, "range": "0.16 eV, 52% of their mean size (0.12 eV without RPBE)", "signs": "agree"}, "rates": {"about": "By transition-state theory, at kT/h over the highest in free energy of the top and the two sides, with no tunnelling, diffusion or count of equivalent paths. Where two fragments meet, a constant is per site, and is to be multiplied by both coverages. The adsorbate's atoms vibrate harmonically on a rigid slab, with imaginary modes and those under 50 cm⁻¹ raised to that, which understates the entropy of what is loosely bound.", "°C": [200, 300, 400], "forward": {"rev-vdW-DF2_zero_point_change_to_the_top_eV": -0.02, "rev-vdW-DF2_prefactor_over_the_top_at_300_°C_per_s": "2.3e+12", "log10_rate_constant_per_s": {"rev-vdW-DF2": [9.1, 9.7, 10.1], "r²SCAN+rVV10": [9.0, 9.6, 10.0], "optB88-vdW": [8.8, 9.4, 9.9], "RPBE": [8.5, 9.2, 9.7], "range": [0.6, 0.5, 0.4], "range_without_RPBE": [0.3, 0.3, 0.2]}}, "backward": {"rev-vdW-DF2_zero_point_change_to_the_top_eV": -0.01, "rev-vdW-DF2_prefactor_over_the_top_at_300_°C_per_s": "5.2e+12", "log10_rate_constant_per_s": {"rev-vdW-DF2": [6.2, 7.4, 8.2], "r²SCAN+rVV10": [5.6, 6.8, 7.7], "optB88-vdW": [6.6, 7.7, 8.5], "RPBE": [4.6, 6.1, 7.1], "range": [2.0, 1.6, 1.4], "range_without_RPBE": [1.0, 0.9, 0.8]}}, "from_the_gas": {"about": "Of an ideal gas that is trapped at every collision, and then either leaves or takes this step, on 15 sites a nm².", "collisions_per_site_and_s_at_10_Pa": [5000.0, 4600.0, 4200.0], "log10_chance_per_collision": {"rev-vdW-DF2": [0.0, 0.0, 0.0], "r²SCAN+rVV10": [0.0, 0.0, 0.0], "optB88-vdW": [0.0, 0.0, 0.0], "RPBE": [0.0, 0.0, 0.0], "range": [0.0, 0.0, 0.0], "range_without_RPBE": [0.0, 0.0, 0.0]}}}, "in_rev-vdW-DF2": {"apart": {"Rh(acac)(CO)2*": "Rh to 5 Rh; C to 1 Rh (×4); O to 1 Rh", "Rh(CO)2*": "Rh to 5 Rh; C to 2 Rh; C to 1 Rh", "acac*": "O to 1 Rh (×2); C to 1 Rh (×2)"}, "along_the_path": {"before": {"eV_against_the_top_on_the_structures_mesh": -0.32, "parting_Rh1–O7_Å": 2.18, "bonded": "Rh to 5 Rh; C to 1 Rh (×4); O to 1 Rh"}, "top": {"eV_against_the_top_on_the_structures_mesh": 0.0, "parting_Rh1–O7_Å": 2.88, "bonded": "Rh to 5 Rh; C to 1 Rh (×4); O to 1 Rh (×2)"}, "after": {"eV_against_the_top_on_the_structures_mesh": -0.07, "parting_Rh1–O7_Å": 3.58, "bonded": "Rh to 5 Rh; C to 1 Rh (×4); O to 1 Rh (×2)"}}, "at_the_top": {"bonds_to_the_slab_Å": {"Rh1–Rh(s)": [2.7, 2.71, 2.71, 2.72, 2.73], "C6–Rh(s)": [2.18], "O7–Rh(s)": [2.19], "C8–Rh(s)": [2.2], "O15–Rh(s)": [2.06], "C16–Rh(s)": [1.98], "C18–Rh(s)": [1.97]}, "own_bonds_Å": {"C2–C6": 1.51, "C6–O7": 1.35, "C6–C8": 1.45, "C8–C10": 1.43, "C10–C11": 1.5, "C10–O15": 1.28, "Rh1–C16": 2.01, "C16–O17": 1.18, "Rh1–C18": 2.01, "C18–O19": 1.18}, "bader_charge_e": -0.83, "bader_charges_e": {"Rh1": 0.26, "C2": 0.02, "C6": 0.55, "O7": -0.99, "C8": -0.11, "C10": 0.79, "C11": 0.01, "O15": -1.06, "C16": 0.82, "O17": -1.08, "C18": 0.81, "O19": -1.08}, "work_function_eV": {"clean": 5.14, "with_it": 5.07}, "d_band_centre_of_the_bonded_atoms_when_clean_eV": -1.72, "largest_move_of_a_slab_atom_Å": 0.13, "wavenumbers_cm-1": "64i 40 51 60 73 82 99 106 115 147 159 186 190 193 216 254 256 323 332 348 349 365 369 374 383 394 492 505 572 623 814 838 896 972 979 986 996 1130 1198 1239 1326 1340 1373 1397 1403 1410 1427 1439 1787 1805 2843 2905 2962 2991 3023 3053 3075", "structure_Å": "Rh1 0.00 0.00 0.91; C2 2.84 -1.38 2.53; H3 3.54 -2.18 2.78; H4 2.06 -1.78 1.85; H5 2.33 -1.05 3.45; C6 3.53 -0.20 1.90; O7 2.71 0.80 1.50; C8 4.94 -0.01 2.19; H9 5.42 -0.84 2.72; C10 5.68 1.22 2.19; C11 7.09 1.23 2.71; H12 7.22 2.08 3.40; H13 7.76 1.42 1.85; H14 7.38 0.30 3.19; O15 5.22 2.34 1.78; C16 -1.31 1.30 1.70; O17 -1.29 1.93 2.70; C18 -0.77 -1.66 1.75; O19 -0.57 -2.18 2.79; Rh(s) -0.20 1.33 -1.43; Rh(s) 0.36 -1.35 -1.42; Rh(s) 2.22 0.42 -0.61; Rh(s) -2.40 0.92 0.09; Rh(s) -1.83 -1.83 0.10; Rh(s) 4.68 -0.53 0.07; Rh(s) 4.08 2.20 0.07"}}, "notes": ["Whatever has over nine atoms other than H is in a wider cell than the rest. Each energy is taken against its own cell's clean slab."], "run_times": ["a search for a fragment's poses with the learned potential PET-MAD (139 atoms): 3,002 s on 16 vCPUs (Intel Xeon).", "a search for a step's saddles with the learned potential PET-MAD (139 atoms): 3,908 s on 16 vCPUs (Intel Xeon).", "rev-vdW-DF2 search for a saddle and its ends in our DFT code, with the learned potential PET-MAD choosing the steps, 2 runs (139 atoms): 1,555 to 3,052 s each on 16 vCPUs (AMD EPYC).", "rev-vdW-DF2 relaxation of a slab in our DFT code (120 atoms): 124 s on 16 vCPUs (AMD EPYC).", "rev-vdW-DF2 single point on a slab in our DFT code, with a search for lower electronic states, 3 runs (120 to 139 atoms): 351 to 983 s each on 16 vCPUs (AMD EPYC, Intel Xeon).", "r²SCAN+rVV10 single point on a slab in our DFT code, with a search for lower electronic states, 2 runs (120 to 139 atoms): 293 to 295 s each on 16 vCPUs (AMD EPYC).", "optB88-vdW single point on a slab in our DFT code, with a search for lower electronic states, 2 runs (120 to 139 atoms): 85 to 132 s each on 16 vCPUs (AMD EPYC).", "RPBE single point on a slab in our DFT code, with a search for lower electronic states, 2 runs (120 to 139 atoms): 105 to 174 s each on 16 vCPUs (AMD EPYC, Intel Xeon).", "searches for saddles and their ends with a learned potential, and not DFT (139 atoms): 57 s on one shared H100.", "rev-vdW-DF2 force constants of an adsorbate by finite differences in our DFT code, 4 runs (139 atoms): 1,254 to 2,054 s each on 16 vCPUs (AMD EPYC, Intel Xeon)."]}